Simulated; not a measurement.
{"formula": "Ba2AmMoO6", "space_group": "C2/m", "property": "band gap", "method": {"name": "HSE06, without phonons or spin–orbit coupling", "program": "our DFT code", "known_error": "We have no test on such magnets, and in our tests on four magnetic dioxides of actinides HSE06 missed the measured gap by 0.3 eV on average."}, "notes": ["Whether the gap is direct is judged in the zone of the magnetic cell, which is twice as large as the crystal's primitive cell and folds its bands.", "With americium this gap may depend on the code: in our one test, of its diiodide, VASP's was 0.4 eV narrower than our DFT code's.", "HSE06 with spin–orbit coupling isn't set up here for magnets.", "Spin–orbit coupling, which is left out, splits a partly filled f shell, and may change this gap markedly.", "An atomic sphere holds only a third to three quarters of a 4d or 5d ion's spin.", "The remaining notes are on the crystal's structure and ground state.", "The crystal's structure is within 0.1 Å of space group I4/m.", "Nearly all the compounds of Am from which the hull is built are copies of like elements' compounds, so a missing competing phase is likelier than usual.", "A partly filled 5f shell has several states in r²SCAN, and a calculation can end in one that is up to 0.1 eV per atom above the lowest, with another gap and another ranking of the magnetic orders. In our tests against measurement, r²SCAN bound trivalent americium too weakly, by about 0.8 eV for each Am atom, and tetravalent by 0.4. So it can make americium divalent where it really isn't.", "The ground state's moments on americium are the spins alone, without the orbital moments that spin–orbit coupling brings. In trivalent americium, the usual kind, the orbital moment cancels the spin, so americium may really have no moment.", "r²SCAN puts the filled 5f levels of americium too high and the empty ones too low, which can close a gap.", "The ground state's two gaps alone don't show whether spin–orbit coupling has inverted the bands.", "r²SCAN+U can choose the wrong magnetic order, or give one to a crystal that really has none."], "caution": "Some of these results are doubtful; see the notes after them.", "values": {"band_gap_eV": 1.19, "gap_type": "indirect", "least_direct_gap_eV": 1.26, "band_gap_with_spin_orbit_eV": null, "sizes_of_the_largest_moments_within_atomic_spheres_μB": {"Am": 5.24, "Mo": 0.54}}, "structure": {"cell": {"a": 8.427, "b": 8.654, "c": 5.953, "beta": 134.91}, "sites": [["Ba", "4g", 0, 0.2485, 0], ["Am", "2c", 0, 0, 0.5], ["Mo", "2d", 0, 0.5, 0.5], ["O", "4h", 0, 0.2649, 0.5], ["O", "4i", 0.2256, 0, 0.0251], ["O", "4i", 0.3094, 0, 0.5704]], "relaxed_in": "r²SCAN+U (U = 2.7 eV on Mo)", "starting_structure": "a guess, made by putting other elements into another crystal's structure, with its cell estimated from like compounds, by learned potentials and a fit to DFT's volumes"}, "ground_state": {"method": "r²SCAN+U", "program": "our DFT code", "energy_above_hull_meV_per_atom": 11, "band_gap_eV": 0.0, "band_gap_with_spin_orbit_eV": 0.07, "magnetic_order": "antiferromagnetic"}, "notes_on_the_results": {"notes": ["HSE06 can hold up moments and open a false gap in a compound of a 4d or 5d metal that is really a metal, as many ruthenates and molybdates are.", "The structure was relaxed as a metal's, since r²SCAN+U leaves it no gap.", "The remaining notes are on the crystal's structure and ground state.", "The crystal's relaxation began in space group P-1 with 10 atoms in the primitive cell, and ended within 0.03 Å of the higher symmetry of space group C2/m.", "Two compounds that might be among its lowest competing phases, AmMo₅O₈ (structure by analogy, space group P2_1/c, with 56 atoms in its primitive cell) and Am₄Mo₄O₁₁ (structure by analogy, space group Pbam, with 76 atoms in its primitive cell), went uncalculated, so the energy above the hull may be too low.", "The crystal comes out as a metal with its U, which suits insulators: a U favours moments, and an order of charges or orbitals that would open a gap can be missed."]}, "run_times": {"this_property": ["Our DFT code, HSE06 single point with band energies, 3 runs (20 atoms, 60 k-points, spin-polarised): from 21 min (bands at 11 k-points) to 30 min (bands at 7 k-points) on 32 vCPUs (Intel Xeon), summing to 80 min.", "Our DFT code, PBEsol+U single point, 2 runs (20 atoms, 8 k-points, spin-polarised): 22 to 36 s each on 4 vCPUs (Intel Xeon).", "Our DFT code, PBEsol+U search for the lowest filling of the orbitals (20 atoms, 8 k-points, spin-polarised, light settings): 2.4 min on 4 vCPUs (Intel Xeon).", "Together these used 43 vCPU-hours."]}}